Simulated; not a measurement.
{"formula": "CaU3Ti8O24", "space_group": "P-1", "property": "relaxed structure and formation energy", "method": {"name": "r²SCAN+U (U = 1 eV on uranium and 1.4 eV on Ti)", "program": "dft", "known_error": "On oxides and halides of Ce and uranium in our tests, it missed measured formation enthalpies by 0.04 eV per atom on average."}, "notes": ["A learned potential took the relaxation's first steps, and DFT finished it. No distortion of lower symmetry was looked for, except any that an order of spins or orbitals brings, so the crystal may be unstable against one.", "The values with spin–orbit coupling rest on a further run, with no atom moved and the spins started along c. All the others leave it out.", "The hull is built from a list of measured and predicted phases of these elements, in the same method. Most of those were relaxed by a learned potential and then loosely by DFT, which in a few left the potential's cell as it was.", "The energies of the metals with a U, and of O₂, F₂ and Cl₂, each have a shift that is fitted to measured formation enthalpies.", "A label such as U1 counts that element's sites, in the structure's order.", "Our list of phases has no other structure of this formula, so none was compared.", "The relaxed crystal is itself among the listed phases, one from the Materials Project.", "The moments on uranium are the spins alone, without the orbital moment, which opposes the spin and is usually as large or larger. The real moments on uranium, and their order, may be quite different, or they may vanish.", "Uranium has no stable isotope, so this crystal is radioactive.", "The formation energy isn't corrected for spin–orbit coupling.", "In our tests on UO₂, CeO₂ and CeF₃, the gap in r²SCAN+U was about 1 to 3 eV too narrow (against the measured gaps in Chen and Kaltsoyannis, J. Phys. Chem. C 126, 11426, 2022; Lukens et al., Chemical Science, 2023; and Itoh et al., Journal of Luminescence, 2009).", "With spin–orbit coupling a gap in r²SCAN+U is usually too narrow, so it needn't be nearer the real one than the gap without.", "r²SCAN+U can choose the wrong magnetic order, or give one to a crystal that really has none."], "caution": "Some of these results are doubtful; see the notes after them.", "values": {"formation_energy_eV_per_atom": -3.409, "energy_above_hull_meV_per_atom": 0, "band_gap_eV": 1.25, "density_g_per_cm3": 5.66, "volume_Å3_per_atom": 12.4, "magnetic_order": "ferromagnetic", "kind_of_order_is_decided_in_this_method": false, "net_moment_μB_per_formula_unit": 4.0, "band_gap_with_spin_orbit_eV": 1.08, "dimensions_of_bonding": 3, "is_polar": false, "nearest_neighbours_Å": {"Ti–O": 1.81, "U–O": 2.15, "Ca–O": 2.3}, "neighbours": {"Ca": "8 O (6 at 2.30 to 2.43 and 2 at 2.85 Å)", "U1": "8 O (6 at 2.22 to 2.36 and 2 at 2.76 Å)", "U2": "6 O at 2.15 to 2.21 Å [UO₆ octahedron, angles 72 to 106°]", "Ti1, Ti2, Ti3 and Ti4": "6 O at 1.81 to 2.13 Å [TiO₆ octahedron, uneven bonds, angles 76 to 106°]", "O1 and O12": "3 Ti at 1.91 to 2.11 Å", "O2 and O8": "1 Ti at 1.84 to 1.87 Å, 1 U at 2.15 to 2.17 Å and 1 Ca at 2.40 to 2.43 Å", "O3": "2 Ti at 1.81 and 1.95 Å (106° apart) and 1 Ca at 2.30 Å", "O4": "2 Ti at 1.91 and 2.10 Å and 1 U at 2.18 Å", "O5 and O11": "1 Ti at 1.91 to 1.97 Å and 2 U at 2.18 to 2.36 Å", "O6": "3 Ti (1 at 1.94, 1 at 1.95 and 1 at 2.12 Å) and 1 U at 2.76 Å", "O7": "3 Ti (1 at 1.92, 1 at 1.93 and 1 at 2.09 Å) and 1 Ca at 2.85 Å", "O9 and O10": "2 Ti (1 at 1.87 to 1.88 and 1 at 2.10 to 2.13 Å) and 1 U at 2.19 to 2.22 Å"}, "shortest_distances_of_other_pairs_Å": {"Ti–Ti": 3.0, "Ca–Ti": 3.52, "U–Ti": 3.53, "Ca–U": 3.72, "U–U": 3.75}, "lowest_mixture_of_other_formulas": [{"formula": "TiO2", "space_group": "I4_1/amd", "share_of_atoms": 0.667, "formation_energy_eV_per_atom": -3.301, "structure_is_from": "the Materials Project"}, {"formula": "CaU3O8", "space_group": "Cmmm", "share_of_atoms": 0.333, "formation_energy_eV_per_atom": -3.587, "structure_is_by_analogy": true}], "energy_above_that_mixture_meV_per_atom": -12}, "structure": {"cell": {"a": 7.453, "b": 7.858, "c": 8.408, "alpha": 99.22, "beta": 111.5, "gamma": 94.96}, "sites": [["Ca", "1a", 0, 0, 0], ["U", "1h", 0.5, 0.5, 0.5], ["U", "2i", 0.2505, 0.7528, 0.7517], ["Ti", "2i", 0.0633, 0.679, 0.2779], ["Ti", "2i", 0.1766, 0.075, 0.4584], ["Ti", "2i", 0.3168, 0.4237, 0.0334], ["Ti", "2i", 0.4341, 0.8252, 0.2151], ["O", "2i", 0.0099, 0.1519, 0.5778], ["O", "2i", 0.0293, 0.1694, 0.2752], ["O", "2i", 0.0996, 0.2593, 0.9395], ["O", "2i", 0.1469, 0.5126, 0.8108], ["O", "2i", 0.2097, 0.6026, 0.4955], ["O", "2i", 0.2583, 0.5905, 0.1994], ["O", "2i", 0.2514, 0.9067, 0.3107], ["O", "2i", 0.3006, 0.8975, 0.0077], ["O", "2i", 0.3517, 0.9925, 0.688], ["O", "2i", 0.3948, 0.2509, 0.5548], ["O", "2i", 0.4697, 0.3339, 0.23], ["O", "2i", 0.4876, 0.3477, 0.9233]], "relaxed_in": "r²SCAN+U (U = 1 eV on uranium and 1.4 eV on Ti)", "before_relaxation": {"source": "a calculated one from the Materials Project", "space_group": "P-1", "cell": {"a": 7.505, "b": 7.858, "c": 8.458, "alpha": 98.93, "beta": 111.53, "gamma": 94.83}, "sites": [["Ca", "1a", 0, 0, 0], ["U", "1h", 0.5, 0.5, 0.5], ["U", "2i", 0.2498, 0.7516, 0.749], ["Ti", "2i", 0.0649, 0.678, 0.2798], ["Ti", "2i", 0.1778, 0.0778, 0.4587], ["Ti", "2i", 0.3167, 0.4226, 0.0334], ["Ti", "2i", 0.4288, 0.8274, 0.2089], ["O", "2i", 0.0027, 0.1549, 0.5691], ["O", "2i", 0.0305, 0.1668, 0.2734], ["O", "2i", 0.1045, 0.2554, 0.9351], ["O", "2i", 0.1461, 0.513, 0.8053], ["O", "2i", 0.217, 0.5948, 0.4911], ["O", "2i", 0.2499, 0.5931, 0.1878], ["O", "2i", 0.2562, 0.9065, 0.3177], ["O", "2i", 0.2953, 0.9009, 0.0078], ["O", "2i", 0.3537, 0.9927, 0.6932], ["O", "2i", 0.3949, 0.2583, 0.5567], ["O", "2i", 0.4688, 0.3407, 0.2383], ["O", "2i", 0.4934, 0.3444, 0.9328]]}}, "notes_on_the_results": {"notes": ["Another state ties with parallel spins, which are shown by convention.", "Through its 8 O, Ca shares edges with 2 U and 6 Ti, and corners with 2 Ti. Through its 8 O, U1 shares edges with 2 U and 6 Ti, and corners with 2 Ti. Through its 6 O, U2 shares edges with 1 Ca and 1 U, and corners with 8 Ti. Through their 6 O, Ti1 and Ti4 each share edges with 1 Ca, 1 U and 3 Ti, and corners with 2 U and 2 Ti (Ti–O–Ti 148 to 153°). Through its 6 O, Ti2 shares edges with 1 Ca and 3 Ti, and corners with 3 U and 2 Ti (Ti–O–Ti 152 to 153°). Through its 6 O, Ti3 shares edges with 1 U and 3 Ti, and corners with 1 Ca, 2 U and 2 Ti (Ti–O–Ti 148 to 152°).", "The formation energy is relative to fcc Ca, uranium's fitted energy, Ti's fitted energy and O₂'s fitted energy.", "The TiO₂ in the mixture lies 8 meV per atom below its usual form, which is in space group P4_2/mnm (COD 9001681).", "The magnetic order is undecided, since the lowest states are too close to rank with confidence.", "Occupations of the f and d shells' natural orbitals, out of 1 for each spin, with U = 1.4 eV on Ti and 1 eV on uranium: U1, majority 0.99, 0.97, 0.15, 0.13, 0.07, 0.04, 0.03 and minority 0.11, 0.10, 0.07, 0.04, 0.03, 0.02, 0.01; U2, majority 0.99, 0.25, 0.21 × 2, 0.09, 0.07, 0.05 and minority 0.19, 0.16, 0.14, 0.08, 0.07, 0.05, 0.01; Ti1, 0.30, 0.28, 0.18, 0.16, 0.15 in both spins; Ti2, 0.29, 0.28, 0.18, 0.17, 0.16 in both spins. Other sites are left out. These 5f orbitals are found without spin–orbit coupling, which would mix them, so the real states are combinations of them.", "The electrons with a U may settle in several states, and this is the lowest that a search found in this cell.", "Whether the band gap is direct is left open, since the calculated cell is nearly 4 copies of a smaller one, whose bands it folds together.", "Its band edges weren't searched for again with spin–orbit coupling, so its gap with that may be too wide."]}, "run_times": {"relaxation_and_ground_state": ["The learned potential PET-OMat, first guess at the structure, which DFT may not use (36 atoms): 17 s on 4 vCPUs (AMD EPYC).", "r²SCAN+U single point, 28 runs: from 32 s (36 atoms, 18 k-points, light settings) to 7.2 min (72 atoms, 12 k-points, spin-polarised, light settings) on 16 vCPUs, summing to 79 min.", "r²SCAN+U single point, 4 runs (spin-polarised): from 12 min (36 atoms, 100 k-points) to 55 min (72 atoms, 60 k-points) on 32 vCPUs (Intel Xeon), summing to 1.7 h.", "r²SCAN+U search for the lowest filling of the orbitals, 2 runs (36 atoms, 8 k-points, spin-polarised, light settings): 7.4 to 12 min each on 4 vCPUs (Intel Xeon).", "r²SCAN+U relaxation (36 atoms, 48 k-points, spin-polarised, 11 steps): 20 min on 16 vCPUs (AMD EPYC).", "r²SCAN+U single point, with its SCF unconverged, 2 runs (36 atoms, spin-polarised): 14 min (100 k-points) and 42 min (120 k-points) on 16 vCPUs (Intel Xeon).", "r²SCAN+U single point, with its SCF unconverged (72 atoms, 60 k-points, spin-polarised): 20 min on 32 vCPUs (Intel Xeon).", "r²SCAN+U single point with band energies, 4 runs (36 atoms, spin-polarised): from 52 s (18 k-points, bands at 17 k-points) to 8.1 min (120 k-points, bands at 38 k-points) on 16 vCPUs (Intel Xeon), summing to 17 min.", "r²SCAN+U+SOC single point with band energies (36 atoms, 18 k-points, bands at 17 k-points): 14 min on 16 vCPUs (Intel Xeon).", "Together these used 117 vCPU-hours."]}}